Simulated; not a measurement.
{"formula": "Na3Ba2US6", "space_group": "C2/m", "property": "band gap", "method": {"name": "HSE06, without phonons or spin–orbit coupling", "program": "dft", "known_error": "We have no test on such magnets, and in our tests on four magnetic dioxides of actinides HSE06 missed the measured gap by 0.3 eV on average."}, "notes": ["Whether the gap is direct is judged in the zone of the magnetic cell, which is twice as large as the crystal's primitive cell and folds its bands.", "Spin–orbit coupling, which is left out, splits a partly filled f shell, and may change this gap markedly.", "The remaining notes are on the crystal's structure and ground state.", "A partly filled 5f shell has several states in r²SCAN, and a calculation can end in one that is up to 0.1 eV per atom above the lowest, with another gap and another ranking of the magnetic orders.", "The ground state's moments on uranium are the spins alone, without the orbital moments that spin–orbit coupling brings. The real moments on uranium, and their order, may be quite different, or they may vanish.", "r²SCAN puts the filled 5f levels of uranium too high and the empty ones too low, so the real gap may be much wider than r²SCAN's.", "r²SCAN+rVV10 can choose the wrong magnetic order, or give one to a crystal that really has none."], "values": {"band_gap_eV": 2.77, "gap_type": "direct", "least_direct_gap_eV": 2.77, "band_gap_with_spin_orbit_eV": null}, "structure": {"cell": {"a": 7.491, "b": 13.095, "c": 6.936, "beta": 111.24}, "sites": [["Na", "2a", 0, 0, 0], ["Na", "4g", 0, 0.3458, 0], ["Ba", "4h", 0, 0.1688, 0.5], ["U", "2d", 0, 0.5, 0.5], ["S", "4i", 0.2855, 0, 0.7268], ["S", "8j", 0.2236, 0.3568, 0.7433]], "relaxed_in": "r²SCAN+rVV10", "starting_structure": "a calculated one from the Alexandria database"}, "ground_state": {"method": "r²SCAN+rVV10", "program": "dft", "energy_above_hull_meV_per_atom": 34, "band_gap_eV": 1.49, "band_gap_with_spin_orbit_eV": 1.24, "magnetic_order": "antiferromagnetic"}, "notes_on_the_results": {"notes": ["HSE06 with spin–orbit coupling isn't set up here for magnets. The change that the coupling makes in r²SCAN+rVV10 would leave a gap of 2.52 eV, but what it does to this partly filled shell there needn't hold in HSE06."]}, "run_times": {"this_property": ["HSE06 single point with band energies (24 atoms, 12 k-points, bands at 5 k-points, spin-polarised): 22 min on 16 vCPUs (Intel Xeon).", "HSE06 single point with band energies (24 atoms, 12 k-points, bands at 5 k-points, spin-polarised): 5.1 min on 32 vCPUs (Intel Xeon).", "PBEsol+U single point, 2 runs (24 atoms, 9 k-points, spin-polarised): 19 to 36 s each on 4 vCPUs (Intel Xeon).", "PBEsol+U search for the lowest filling of the orbitals (24 atoms, 9 k-points, spin-polarised, light settings): 29 s on 4 vCPUs (Intel Xeon).", "Together these used 8.6 vCPU-hours."]}}